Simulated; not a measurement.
{"formula": "Pd2HfSn", "space_group": "Fm-3m", "property": "vacancy", "of": {"defect": "Pd vacancy", "charge": 0}, "method": {"name": "r²SCAN supercell, relaxed in a fixed cell", "program": "dft", "known_error": "In 25 pure metals the vacancy's energy was 0.3 eV from the measured one on average and up to 1.1 eV off; no alloy or metallic compound was checked, and of magnetic compounds only two oxides, whose O vacancies were 0.3 and 0.9 eV too high."}, "notes": ["It is in a supercell of 48 atoms that repeats every 9.3 Å.", "In the compound the chemical potential of Pd is at most its element's, and wherever it is lower, the vacancy costs less by as much.", "The values leave out spin–orbit coupling."], "caution": "Some of these results are doubtful; see the notes after them.", "structure": {"cell": {"a": 6.56}, "sites": [["Pd", "8c", 0.25, 0.25, 0.25], ["Hf", "4a", 0, 0, 0], ["Sn", "4b", 0.5, 0.5, 0.5]], "relaxed_in": "r²SCAN", "starting_structure": "a calculated one from the Materials Cloud three-dimensional crystals database, as copied in the data set Massive Atomic Diversity"}, "values": {"formation_energy_with_its_atom_put_in_its_element_eV": 0.98, "the_same_with_no_atom_moved_eV": 1.23, "element_as": "fcc Pd (space group Fm-3m, ferromagnetic in r²SCAN, unlike the real metal; the moments lower that metal by about 10 meV per Pd atom)", "change_of_net_moment_muB": 0.0}, "ground_state": {"method": "r²SCAN", "program": "dft", "energy_above_hull_meV_per_atom": 59, "magnetic_order": "none"}, "notes_on_the_results": {"notes": ["Relaxing moves the nearest atoms: 4 Hf by 0.06 Å inwards; 4 Sn by 0.05 Å inwards; 6 Pd by 0.06 Å inwards on average.", "A learned potential (PET-OMat) gave DFT its first guess. It finds the crystal itself ready to distort, which may be its own error, so it didn't look for other minima, and one may be lower."]}, "run_times": {"this_property": ["The learned potential PET-OMat, relaxations of a supercell with a vacancy (47 atoms, 1 defect position): 18 s on 16 vCPUs (AMD EPYC).", "r²SCAN relaxation in a fixed cell, 2 runs (18 k-points, 4 steps): 39 s (47 atoms) and 52 s (48 atoms) on 16 vCPUs (AMD EPYC).", "r²SCAN single point, 6 runs: from 26 s (4 atoms, 2,304 k-points) to 5.4 min (48 atoms, 192 k-points) on 16 vCPUs (AMD EPYC), summing to 12 min.", "r²SCAN single point (4 atoms, 6×6×6 k-mesh): 7 s on 4 vCPUs (AMD EPYC).", "Together these used 3.6 vCPU-hours.", "Its runs, timed or not, include those on the perfect crystal, but not any shared ones behind its element's energy."]}}